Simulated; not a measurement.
{"formula": "RbBiNiCl6", "space_group": "P312", "property": "orbital make-up of the electronic states", "method": {"name": "r²SCAN+U+rVV10 (U = 2.4 eV on Ni), with Löwdin's projections of the states", "program": "our DFT code", "known_error": "In our tests on eleven compounds of Cr to Ni, VASP's U, which acts on other orbitals than our DFT code's, gave the d states 1 to 9 points more of the valence edge, in one made the lowest empty state another band's, and moved the d states' centre up by up to 0.4 eV and the anion's p down by up to 0.6 in the five where those were compared, while another choice of orbitals often changes a share by 10 to 60% of itself."}, "notes": ["Our DFT code projects the states on free atoms' orbitals, made orthogonal by Löwdin's method, and our own script averages over energy, so counts and shares are approximate.", "A shell's centre is the mean energy of the middle 80% of its filled states, over all its element's atoms, and its marks are the means around their 10% and 90% points. Its count includes its share of the bonds, so a formally empty shell has one too.", "Energies are from the valence-band top, and states are counted down to −12 eV, or −17 for Rb 4p, Bi 6s, Bi 6p and Cl 3p. A shell may have gaps between its marks, so its centre is a mean and needn't be a level. Weight in a distant band can pull a mark far out, and the centre too.", "The U lowers the filled states of the shell that it acts on and raises the empty ones, so these figures depend on its size.", "The shares of the highest filled and the lowest empty state are means over any states that are degenerate with them. Those within 0.3 eV can differ, since a flatter band nearby can outweigh that state.", "The rest of the states lies in shells that aren't named, such as most elements' outer s, or in no orbital, as between the atoms. Most metals' empty p shells aren't projected on, so their neighbours' counts and shares take in part of that weight.", "These states are calculated without spin–orbit coupling, which would split Bi 6p and Rb 4p.", "The remaining notes are on the crystal's structure and ground state.", "In our tests on five chlorides and bromides, the gap in r²SCAN with a U was up to 1.5 eV too narrow.", "With spin–orbit coupling a gap in r²SCAN+U+rVV10 is usually too narrow, so it needn't be nearer the real one than the gap without.", "r²SCAN+U+rVV10 can choose the wrong magnetic order, or give one to a crystal that really has none."], "caution": "The crystal's structure or ground state is in some doubt; see the notes after the results.", "structure": {"cell": {"a": 6.677, "c": 7.093}, "sites": [["Rb", "1a", 0, 0, 0], ["Bi", "1d", "1/3", "2/3", 0.5], ["Ni", "1f", "2/3", "1/3", 0.5], ["Cl", "6l", 0.3832, 0.033, 0.7038]], "relaxed_in": "r²SCAN+U+rVV10 (U = 2.4 eV on Ni)", "starting_structure": "a calculated one from the Alexandria database"}, "values": {"filled_shells": {"Rb 4p": {"electrons_per_atom": 6.0, "centre_eV": -8.78, "lower_mark_eV": -8.8, "upper_mark_eV": -8.7}, "Bi 6s": {"electrons_per_atom": 2.0, "centre_eV": -8.68, "lower_mark_eV": -12.6, "upper_mark_eV": -1.0}, "Bi 6p": {"electrons_per_atom": 1.8, "centre_eV": null, "lower_mark_eV": null, "upper_mark_eV": -2.1}, "Ni 3d": {"electrons_per_atom": 8.2, "centre_eV": -3.12, "lower_mark_eV": -5.0, "upper_mark_eV": -1.2}, "Cl 3p": {"electrons_per_atom": 5.5, "centre_eV": -1.74, "lower_mark_eV": -3.6, "upper_mark_eV": -0.6}}, "shares_within_0.3_eV_of_the_valence_band_top_percent": {"Cl 3p": 83, "Bi 6s": 14, "Ni 3d": 2, "the rest": 1}, "shares_within_0.3_eV_of_the_conduction_band_bottom_percent": {"Ni 3d": 80, "Cl 3p": 14, "Bi 6p": 3, "the rest": 3}, "shares_of_the_highest_filled_state_percent": {"Cl 3p": 82, "Bi 6s": 14, "Ni 3d": 3, "the rest": 1}, "shares_of_the_lowest_empty_state_percent": {"Ni 3d": 78, "Cl 3p": 11, "Bi 6p": 5, "the rest": 5}, "other_spins_edge_below_the_valence_band_top_eV": 0.06, "other_spins_edge_above_the_conduction_band_bottom_eV": 1.02, "top_and_bottom_have_opposite_spins": false}, "ground_state": {"method": "r²SCAN+U+rVV10", "program": "our DFT code", "energy_above_hull_meV_per_atom": 47, "magnetic_order": "ferromagnetic", "kind_of_order_is_decided_in_this_method": false}, "notes_on_the_results": {"notes": ["Part of Bi 6p lies far down, among the s bands, which pull its lower mark down to −14.1 eV, and can pull its centre too, which comes out at −4.59 eV, so neither is given as a value.", "The highest energy at which Rb 4p holds most of the states is −8.68 eV, and the next band begins 3.65 eV above that.", "The remaining notes are on the crystal's structure and ground state.", "The magnetic order is undecided, since the lowest states are too close to rank with confidence."]}, "run_times": {"this_property": ["Our DFT code, r²SCAN+U+rVV10 single point with density of states (9 atoms, 100 k-points, 800-point k-mesh for the density of states, spin-polarised): 57 s on 16 vCPUs (Intel Xeon)."]}}